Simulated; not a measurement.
{"formula": "BaYbAsBr", "space_group": "R3m", "property": "electric field gradients and quadrupole couplings", "method": {"name": "r²SCAN+rVV10", "program": "dft", "known_error": "In our tests on 74 crystals, none a known magnet or with a U, 83 quadrupole couplings lay typically 10% from the measured ones, but small ones can be far off, and in four salts with nearly degenerate d orbitals Fe's Mössbauer splittings were mostly 1.6 to 3 times too large."}, "notes": ["The gradients are for atoms at rest. Vzz is the tensor's principal value of largest size. A coupling is the size of eQVzz/h, for the isotope's tabulated quadrupole moment Q (Stone, IAEA, INDC(NDS)-0833, 2021).", "Spin–orbit coupling is left out, which can move the gradients at and beside Yb. In our tests it moved some heavy elements' by next to nothing, and Bi's in Bi₂Se₃ by over half.", "The gradients are those of the magnetic state, whose order, uneven filling of the orbitals or slight distortion can give a site a gradient or an asymmetry that the structure's symmetry forbids. Where it makes a site's atoms differ, the largest is given. An NQR line leaves out the hyperfine field of that order, which would split it.", "The remaining notes are on the crystal's structure and ground state.", "r²SCAN binds trivalent Yb too weakly, by about 0.6 eV for each Yb atom beyond its usual error, and divalent YbCl₂ by 0.4, in our tests against measurement."], "caution": "Some of these results are doubtful; see the notes after them.", "structure": {"cell": {"a": 4.442, "c": 22.087}, "sites": [["Ba", "3a", 0, 0, 0], ["Yb", "3a", 0, 0, 0.4795], ["As", "3a", 0, 0, 0.7519], ["Br", "3a", 0, 0, 0.2312]], "relaxed_in": "r²SCAN+rVV10", "starting_structure": "a calculated one from the Open Quantum Materials Database"}, "values": {"sites": {"Ba": {"Vzz_1e21_V_per_m2": -0.53, "asymmetry": 0.0, "isotope": "137Ba", "quadrupole_coupling_size_MHz": 3.05, "highest_NQR_line_MHz": 1.52}, "Yb": {"Vzz_1e21_V_per_m2": null}, "As": {"Vzz_1e21_V_per_m2": 2.74, "asymmetry": 0.0, "isotope": "75As", "quadrupole_coupling_size_MHz": 20.6, "highest_NQR_line_MHz": 10.3}, "Br": {"Vzz_1e21_V_per_m2": -3.42, "asymmetry": 0.0, "Vzz_axis": "along c", "isotope": "79Br", "quadrupole_coupling_size_MHz": 25.5, "highest_NQR_line_MHz": 12.8}}}, "ground_state": {"method": "r²SCAN+rVV10", "program": "dft", "energy_above_hull_meV_per_atom": 90, "magnetic_order": "ferromagnetic", "kind_of_order_is_decided_in_this_method": false}, "notes_on_the_results": {"notes": ["In 10²¹ V/m², Vzz comes out as +11.1 (asymmetry 0.00) at Yb. That isn't given as a value, since the f shell may be partly filled, and this calculation can't be relied on for which of its orbitals are filled.", "By Löwdin's projections, Br's p orbital along the axis of Vzz holds 1.77 electrons, and the two across it 1.78 each on average. These counts move charge from anions to cations, so they compare only between sites with like neighbours, and to about 0.03 electron. In our tests an imbalance of under 0.2 electron followed the gradient poorly.", "At Ba and As, a coarser mesh of k-points may change the gradient by up to a quarter, or by 0.04 × 10²¹ V/m² where it is small.", "The remaining notes are on the crystal's structure and ground state.", "The magnetic order is undecided, since no order with opposed spins was tried. DFT often gives a metal weak moments that the real one lacks, so this one's may not be real.", "r²SCAN puts ytterbium's filled 4f states too high, which often closes a gap, and then makes its magnetic order unreliable. In that functional the crystal's electrons nearly fill whole bands, so the real one may well be a semiconductor.", "Spin–orbit coupling takes the ground state's density of states at the Fermi level from 0.71 to 0.09 per eV per atom. So large a change may come from a sharp peak, and is then unreliable.", "Its moment on Yb probably comes from its 4f states lying too high, since divalent Yb has none."]}, "run_times": {"this_property": ["r²SCAN+rVV10 single point with electric field gradients, 2 runs (4 atoms, spin-polarised): 4.4 min (4,000 k-points) and 4.8 min (8,788 k-points) on 16 vCPUs (Intel Xeon).", "r²SCAN+rVV10 single point (4 atoms, 1,728 k-points, spin-polarised): 1.7 min on 16 vCPUs (Intel Xeon).", "Together these used 2.9 vCPU-hours."]}}